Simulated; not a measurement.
{"formula": "Tl2Hg3Se4", "space_group": "C2/c", "property": "relaxed structure and ground state", "method": {"name": "revPBE+D3", "program": "dft", "in_general": "The crystal is relaxed with density functional theory in a plane-wave PAW code, using revPBE+D3, with spin. That is revPBE, a GGA functional, with the D3(BJ) correction for dispersion forces. DFT starts from a learned potential's guess (PET-MAD or PET-OMat) where that lies near the starting structure, and from the starting structure too where the guess goes far. A few collinear magnetic orders are tried wherever a moment survives, and the relaxation keeps the starting symmetry unless such an order lowers it. All this is at 0 K, for perfectly ordered crystals, without zero-point energy, spin–orbit coupling or a Hubbard U.", "caveats": ["Spin–orbit coupling, which is left out, may narrow or close this gap. In our tests on 202 insulators with thallium, pooled over methods from PBE and r²SCAN to hybrids and G₀W₀, it took 0.15 eV off the gap in the median, and up to 1.0."]}, "structure": {"cell": {"a": 11.856, "b": 7.034, "c": 13.09, "beta": 116.52}, "sites": [["Tl", "8f", 0.1605, 0.0846, 0.0443], ["Hg", "4e", 0, 0.1386, 0.25], ["Hg", "8f", 0.0609, 0.3804, 0.6532], ["Se", "8f", 0.1037, 0.3635, 0.4355], ["Se", "8f", 0.1882, 0.1018, 0.7694]], "relaxed_in": "revPBE+D3", "starting_structure": "a measured one from the Crystallography Open Database", "before_relaxation": {"space_group": "C2/c", "cell": {"a": 11.977, "b": 6.926, "c": 13.203, "beta": 116.36}, "sites": [["Tl", "8f", 0.1648, 0.0865, 0.0456], ["Hg", "4e", 0, 0.1338, 0.25], ["Hg", "8f", 0.0625, 0.3835, 0.6529], ["Se", "8f", 0.0972, 0.3621, 0.4309], ["Se", "8f", 0.1828, 0.1018, 0.7631]]}}, "values": {"volume_Å3_per_atom": 27.13, "density_g_per_cm3": 9.02, "formation_energy_eV_per_atom": -0.244, "band_gap_eV": 0.9, "least_direct_gap_eV": 0.9, "magnetic_order": "none"}, "measured": ["Measured at an unlisted temperature: a = 11.977 Å, b = 6.926 Å, c = 13.203 Å and β = 116.36° (Johnsen et al., Chemistry of Materials, 2011; COD 4000818). The relaxed volume is 0.5% smaller. In the measured cell, the relaxed fractional coordinates put every atom within 0.08 Å of its measured place."], "notes_on_the_results": {"notes": ["Relaxed Tl₂Hg₃Se₄: space group C2/c, 18 atoms in the primitive cell, 27.13 Å³ per atom, 9.02 g/cm³", "Neighbours: Tl has 4 Se (2 at 3.11, 1 at 3.18 and 1 at 3.40 Å), 1 Hg at 3.44 Å and 2 Tl at 3.65 and 3.67 Å [TlSe₄, all to one side, with angles of 65 to 154°; 2 more Se at 3.76 to 3.80 Å]. Hg1 has 4 Se (2 at 2.69 and 2 at 2.72 Å) [HgSe₄ tetrahedron, angles 103 to 118°]. Hg2 has 4 Se (2 at 2.53, 1 at 3.10 and 1 at 3.11 Å, the nearest two 164° apart), 1 Hg at 3.43 Å and 1 Tl at 3.44 Å [HgSe₄, with angles of 78 to 164°]. Se1 has 3 Hg (1 at 2.53, 1 at 2.69 and 1 at 3.11 Å, the nearest two 93° apart) and 2 Tl at 3.11 and 3.40 Å. Se2 has 3 Hg (1 at 2.53, 1 at 2.72 and 1 at 3.10 Å, the nearest two 100° apart) and 2 Tl at 3.11 and 3.18 Å.", "Formation energy: −0.244 eV per atom, from hcp Tl (space group P6_3/mmc), bcc Hg (space group Im-3m; revPBE+D3 puts this form 12 meV per atom lower than α-Hg) and trigonal Se (space group P3_121).", "Magnetism: no moments survive from a start with parallel spins.", "Band gap (revPBE+D3): 0.90 eV, direct, at Γ. Spin–orbit coupling, which is left out, may narrow or close this gap. In our tests on 202 insulators with thallium, pooled over methods from PBE and r²SCAN to hybrids and G₀W₀, it took 0.15 eV off the gap in the median, and up to 1.0."]}, "run_times": {"this_calculation": ["revPBE+D3 single point (18 atoms, 25 k-points, spin-polarised): 22 s on 4 vCPUs (AMD EPYC).", "revPBE+D3 single point (18 atoms, 120 k-points): 13 s on 16 vCPUs (AMD EPYC).", "revPBE+D3 relaxation, 3 runs (18 atoms): from 19 s (48 k-points, 6 steps) to 20 s (25 k-points, 9 steps) on 16 vCPUs, summing to 58 s.", "revPBE+D3 single point with band energies (18 atoms, 63 k-points, bands at 78 k-points): 14 s on 16 vCPUs (AMD EPYC).", "revPBE+D3 single point with band energies, 4 runs (18 atoms, 63 k-points): from 18 s (bands at 10 k-points) to 42 s (bands at 15 k-points) on 4 vCPUs, summing to 1.7 min.", "s-dftd3, D3 dispersion energies at several volumes (18 atoms): 1 s on 4 vCPUs (AMD EPYC).", "Together these used 31 vCPU-minutes."]}}